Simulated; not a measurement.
{"formula": "TlNiF3", "space_group": "P6_3/mmc", "property": "refractive index and optical absorption", "method": {"name": "r²SCAN+U by independent particles, moved to HSE06's gap, without excitons, local fields, phonons or spin–orbit coupling", "program": "dft", "known_error": "We have no test on magnets, and in our tests on 54 other crystals with direct gaps over 1.2 eV, it missed the refractive index measured below the gap by 3% on average."}, "notes": ["In a magnet one shift for all transitions is crude, and those within an ion's own shell, which colour many such crystals, are missing. If p, d or f levels of Tl form a band edge, spin–orbit coupling mixes them, which can brighten a weak or forbidden transition, though not one that parity forbids.", "Spin–orbit coupling, which is left out, narrows the band gap by an estimated 0.07 eV, and may move the onsets by as much.", "The onsets share the error of HSE06's gap. In our tests on 44 magnetic insulators of 3d metals, HSE06 missed the measured gap, mostly an edge of absorption, by 0.7 eV on average, and was usually too wide.", "The remaining notes are on the crystal's structure and ground state.", "In our tests on five chlorides and bromides, the gap in r²SCAN with a U was up to 1.5 eV too narrow. We have tested no fluoride, whose gap may be several eV too narrow.", "r²SCAN+U can choose the wrong magnetic order, or give one to a crystal that really has none."], "values": {"refractive_index_at_long_wavelengths": 1.81, "electronic_permittivity": 3.28, "refractive_index_at_589_nm": 1.84, "birefringence_at_long_wavelengths": 0.001, "birefringence_at_589_nm": 0.001, "abbe_number": 36, "onset_of_direct_absorption_at_1_per_μm_eV": 5.2, "onset_above_band_gap_eV": 0.11, "onset_of_direct_absorption_at_10_per_μm_eV": 5.4, "direct_absorption_at_589_nm_per_μm": 0, "efficiency_of_an_ideal_solar_cell_0.5_μm_thick_by_direct_absorption_percent": 0.0}, "structure": {"cell": {"a": 5.857, "c": 14.327}, "sites": [["Tl", "2b", 0, 0, 0.25], ["Tl", "4f", "1/3", "2/3", 0.0949], ["Ni", "2a", 0, 0, 0], ["Ni", "4f", "1/3", "2/3", 0.6545], ["F", "6h", 0.5183, 0.0366, 0.25], ["F", "12k", 0.1658, 0.3316, 0.5794]], "relaxed_in": "r²SCAN+U (U = 2.4 eV on Ni)", "starting_structure": "a calculated one from the Materials Cloud three-dimensional crystals database, as copied in the data set Massive Atomic Diversity"}, "ground_state": {"method": "r²SCAN+U", "program": "dft", "energy_above_hull_meV_per_atom": 0, "magnetic_order": "ferrimagnetic"}, "notes_on_the_results": {"notes": ["Every transition is moved up by 0.90 eV, which makes the least direct gap 5.09 eV, as in HSE06. That is also its band gap.", "The transition across r²SCAN+U's least direct gap, at M, is forbidden or nearly so: its Kane energy 2|p|²/m is under 0.01 eV. The first transition at that point whose mean Kane energy is 1 eV or more lies 0.34 eV higher.", "The polarisations' onsets lie close together: their spread, from where one reaches 1 per μm to where all do, is 0.02 eV.", "Up to 12 eV, the mean ε₂, smoothed by 0.1 eV, has peaks of 0.97 at 5.5 eV, 4.2 at 7.0 eV and 4.6 at 9.3 eV."]}, "run_times": {"this_property": ["HSE06 single point with band energies (30 atoms, 32 k-points, bands at 3 k-points, spin-polarised): 59 s on 32 vCPUs (AMD EPYC).", "r²SCAN+U single point with independent-particle optics (30 atoms, 147 k-points, 279 bands, k·p interpolation between the k-points, spin-polarised): 85 s on 16 vCPUs (AMD EPYC).", "r²SCAN+U single point with independent-particle optics (30 atoms, 147 k-points, 1 k-point for the optics, 82 empty bands, spin-polarised): 68 s on 16 vCPUs (AMD EPYC).", "Together these used 72 vCPU-minutes."]}}